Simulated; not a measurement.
{"formula": "SnGe2Si", "space_group": "I-42d", "property": "elastic stiffness", "method": {"name": "r²SCAN, from the stresses under strains of about 1% with the atoms relaxed, at 0 K", "program": "dft", "known_error": "In our tests of r²SCAN on semiconductors and insulators without moments, the bulk modulus was typically 6% from the measured one (167 crystals), and the shear modulus 4%, mostly too high (57)."}, "notes": ["The constants are the independent ones, in Voigt's notation, with x along a and y in the plane of a and b.", "The first three moduli are a polycrystal's, as Hill's means of Reuss's and Voigt's bounds, and they give the sound speeds and the Debye temperature. The hydrostatic bulk modulus is a single crystal's, in the limit of zero pressure. The minimum conductivity is Cahill's estimate of what vibrations alone would carry in the same solid fully disordered, at high temperature, and isn't the crystal's.", "An elastically stable crystal can still have unstable vibrations.", "The values leave out spin–orbit coupling."], "values": {"bulk_modulus_GPa": 68.2, "shear_modulus_GPa": 48.7, "young_modulus_GPa": 118, "poisson_ratio": 0.21, "elastically_stable": true, "elastic_constants_GPa": {"C11": 117, "C12": 43.7, "C13": 44.8, "C33": 115, "C44": 60.1, "C66": 59.6}, "density_g_per_cm3": 4.92, "hydrostatic_bulk_modulus_GPa": 68.2, "bulk_modulus_bounds_GPa": [68.2, 68.2], "shear_modulus_bounds_GPa": [47.1, 50.3], "universal_anisotropy_index": 0.33, "bulk_over_shear_modulus": 1.4, "young_moduli_along_x_y_z_GPa": [92.2, 92.2, 89.5], "linear_compressibilities_along_x_y_z_per_TPa": [4.86, 4.86, 4.93], "longitudinal_sound_speed_km_per_s": 5.2, "transverse_sound_speed_km_per_s": 3.15, "mean_sound_speed_km_per_s": 3.48, "debye_temperature_K": 356, "minimum_lattice_thermal_conductivity_W_per_m_K": 0.76}, "structure": {"cell": {"a": 5.837, "c": 11.575}, "sites": [["Sn", "4a", 0, 0, 0], ["Ge", "8d", 0.2837, 0.25, 0.125], ["Si", "4b", 0, 0, 0.5]], "relaxed_in": "r²SCAN", "starting_structure": "a calculated one from the Alexandria database"}, "ground_state": {"method": "r²SCAN", "program": "dft", "energy_above_hull_meV_per_atom": 38, "magnetic_order": "none"}, "notes_on_the_results": {"notes": ["The remaining notes are on the crystal's structure and ground state.", "At its size, the gap in r²SCAN is typically 20 to 40% too narrow, by our tests, and can be under half the real one."]}, "run_times": {"this_property": ["r²SCAN relaxation in a fixed cell for the elastic constants, 4 runs (8 atoms, 245 k-points, 4 steps): 9 to 16 s each on 16 vCPUs (AMD EPYC), summing to 54 s."]}}